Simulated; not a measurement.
{"formula": "PdAg", "space_group": "R-3m", "property": "Bader charges", "method": {"name": "r²SCAN, with Bader's analysis of the density", "program": "our DFT code", "known_error": "In our tests on over 100 crystals, our DFT code's and VASP's mean charges of an element differed by 0.01 e in the median, and by about 0.3 e at most, in perchlorates, where our DFT code's match a calculation with all the electrons."}, "notes": ["A Bader charge is not an oxidation state: in a salt it's usually smaller, and in an alloy it also counts how the atoms share the space.", "Our own script averages the atoms' charges, and gives any maximum of the density on a bond between two like atoms of a non-metal or metalloid to those atoms.", "Electrons between the atoms, as in an electride, count as an atom's unless the density has a maximum there."], "values": {"mean_charges_e": {"Pd": -0.13, "Ag": 0.13}, "mean_basin_volumes_Å3": {"Pd": 16.3, "Ag": 15.6}}, "structure": {"cell": {"a": 2.825, "c": 13.851}, "sites": [["Pd", "3a", 0, 0, 0], ["Ag", "3b", 0, 0, 0.5]], "relaxed_in": "r²SCAN", "starting_structure": "a calculated one from the Materials Project"}, "ground_state": {"method": "r²SCAN", "program": "our DFT code", "energy_above_hull_meV_per_atom": 0, "magnetic_order": "none"}, "run_times": {"this_property": ["Our DFT code, r²SCAN single point with Bader charges (2 atoms, 6,912 k-points): 11 s on 4 vCPUs (AMD EPYC)."]}}